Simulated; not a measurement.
{"formula": "Cs3TiCl6", "space_group": "C2/c", "property": "relaxed structure and formation energy", "method": {"name": "r²SCAN+U+rVV10 (U = 1.4 eV on Ti)", "program": "dft", "known_error": "On oxides and halides with a U in our tests, it missed measured formation enthalpies by 0.03 eV per atom and volumes by 2% on average. Its competing phases and elements may have used any of our builds. Put on one zero, their energies agreed within 0.13 meV per atom in nine of ten, but about one magnetic run in fifty ended in another state."}, "notes": ["A learned potential took the relaxation's first steps, and DFT finished it. No distortion of lower symmetry was looked for, except any that an order of spins or orbitals brings, so the crystal may be unstable against one.", "The hull is built from a list of measured and predicted phases of these elements, in the same method. Most of those were relaxed by a learned potential and then loosely by DFT, which in a few left the potential's cell as it was.", "The energies of the metals with a U, and of O₂, F₂ and Cl₂, each have a shift that is fitted to measured formation enthalpies.", "A label such as Cs1 counts that element's sites, in the structure's order.", "The formation energy is relative to bcc Cs, Ti's fitted energy and Cl₂'s fitted energy.", "In our tests on five chlorides and bromides, the gap in r²SCAN with a U was up to 1.5 eV too narrow.", "r²SCAN+U+rVV10 can choose the wrong magnetic order, or give one to a crystal that really has none.", "A U can give moments to a compound with one d electron that really has none, as it does the metal SrVO₃, and VO₂, whose ions really pair."], "caution": "Some of these results are doubtful; see the notes after them.", "values": {"formation_energy_eV_per_atom": -2.21, "energy_above_hull_meV_per_atom": 0, "band_gap_eV": 1.81, "gap_is_direct": false, "least_direct_gap_eV": 1.83, "density_g_per_cm3": 3.41, "volume_Å3_per_atom": 32.13, "magnetic_order": "ferromagnetic", "kind_of_order_is_decided_in_this_method": false, "net_moment_μB_per_formula_unit": 1.0, "dimensions_of_bonding": 3, "is_polar": false, "nearest_neighbours_Å": {"Ti–Cl": 2.4, "Cs–Cl": 3.33}, "neighbours": {"Cs1": "11 Cl at 3.49 to 4.13 Å", "Cs2": "8 Cl at 3.35 to 3.70 Å", "Cs3": "8 Cl at 3.33 to 3.63 Å", "Ti1 and Ti2": "6 Cl at 2.40 to 2.48 Å [TiCl₆ octahedron, angles 86 to 94°]", "Cl1, Cl2 and Cl3": "1 Ti at 2.40 to 2.48 Å and 5 Cs at 3.33 to 4.13 Å", "Cl4, Cl5 and Cl6": "1 Ti at 2.43 to 2.46 Å and 4 Cs at 3.33 to 3.86 Å"}, "lowest_mixture_of_other_formulas": [{"formula": "Cs3Ti2Cl9", "space_group": "Cmc2_1", "share_of_atoms": 0.7, "formation_energy_eV_per_atom": -2.166, "structure_is_from": "the Materials Project"}, {"formula": "CsCl", "space_group": "Pm-3m", "share_of_atoms": 0.3, "formation_energy_eV_per_atom": -2.285, "structure_is_from": "the Materials Project"}], "energy_above_that_mixture_meV_per_atom": -9}, "structure": {"cell": {"a": 26.255, "b": 7.906, "c": 12.581, "beta": 100.24}, "sites": [["Cs", "8f", 0.0519, 0.2544, 0.931], ["Cs", "8f", 0.1531, 0.3158, 0.6452], ["Cs", "8f", 0.162, 0.19, 0.298], ["Ti", "4c", 0.25, 0.25, 0], ["Ti", "4e", 0, 0.2212, 0.25], ["Cl", "8f", 0.053, 0.4458, 0.1868], ["Cl", "8f", 0.053, 0.0052, 0.6865], ["Cl", "8f", 0.0548, 0.2239, 0.4247], ["Cl", "8f", 0.1772, 0.4347, 0.9225], ["Cl", "8f", 0.185, 0.0502, 0.0358], ["Cl", "8f", 0.2497, 0.1188, 0.8226]], "relaxed_in": "r²SCAN+U+rVV10 (U = 1.4 eV on Ti)", "before_relaxation": {"source": "a calculated one from the Materials Cloud three-dimensional crystals database, as copied in the data set Massive Atomic Diversity", "space_group": "C2/c", "cell": {"a": 25.912, "b": 7.912, "c": 12.599, "beta": 100.2}, "sites": [["Cs", "8f", 0.0516, 0.2414, 0.9366], ["Cs", "8f", 0.1524, 0.3167, 0.6455], ["Cs", "8f", 0.1629, 0.1919, 0.3017], ["Ti", "4c", 0.25, 0.25, 0], ["Ti", "4e", 0, 0.2186, 0.25], ["Cl", "8f", 0.0533, 0.437, 0.1878], ["Cl", "8f", 0.0536, 0.004, 0.6899], ["Cl", "8f", 0.055, 0.2189, 0.4244], ["Cl", "8f", 0.1769, 0.4299, 0.9239], ["Cl", "8f", 0.1868, 0.0465, 0.038], ["Cl", "8f", 0.2495, 0.1214, 0.8257]]}}, "notes_on_the_results": {"notes": ["Another structure of this formula, one from Alexandria in space group R-3c, lies 28 meV per atom above the crystal.", "The magnetic order is undecided, since the lowest states are too close to rank with confidence. The spins lie 7.2 Å or more apart and hardly couple, so they would be paramagnetic at all but the lowest temperatures.", "Occupations of the d shells' natural orbitals, out of 1 for each spin, with U = 1.4 eV on Ti: Ti1, majority 0.99, 0.27, 0.23, 0.10 × 2 and minority 0.23, 0.21, 0.09 × 2, 0.06; Ti2, majority 0.99, 0.28, 0.21, 0.10 × 2 and minority 0.24, 0.21, 0.09 × 2, 0.06.", "The electrons with a U may settle in several states, and this is the lowest that a search found in this cell.", "The band gap is indirect, from Γ to the zone-boundary point k = (0.5, 0.5, −0.5). Both edges of the gap belong to the majority spin. The least direct gap within one spin lies at Γ. Here k is in the reciprocal axes of the conventional cell."]}, "run_times": {"relaxation_and_ground_state": ["The learned potential PET-MAD, first guess at the structure, which DFT may not use (40 atoms): 12 s on 4 vCPUs (AMD EPYC).", "r²SCAN+U+rVV10 single point, 24 runs: from 14 s (40 atoms, 6 k-points, spin-polarised, light settings) to 11 min (40 atoms, 48 k-points, spin-polarised) on 16 vCPUs (AMD EPYC), summing to 52 min.", "r²SCAN+U+rVV10 search for the lowest filling of the orbitals, 2 runs (40 atoms, 4 k-points, spin-polarised, light settings): 5.9 to 16 min each on 16 vCPUs (AMD EPYC).", "r²SCAN+U+rVV10 relaxation (40 atoms, 9 k-points, spin-polarised, 7 steps): 1.7 min on 16 vCPUs (AMD EPYC).", "r²SCAN+U+rVV10 single point with band energies, 2 runs (40 atoms, 48 k-points, spin-polarised): 51 s (bands at 19 k-points) and 71 s (bands at 13 k-points) on 16 vCPUs (AMD EPYC).", "Together these used 20 vCPU-hours."]}}